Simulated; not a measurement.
{"formula": "FeTe", "space_group": "P4/nmm", "property": "the elastic constants, and the bulk, shear and Young's moduli", "method": {"name": "small strains, starting from the crystal as relaxed in PBEsol", "program": "our DFT code", "run_in": "PBEsol", "as_run": ["Our DFT code strained the relaxed crystal, in PBEsol."], "by_quantity": ["bulk modulus: PBEsol, Hill's mean"], "in_general": "The cell is strained slightly along each independent direction, its atoms are relaxed, and the elastic constants are read from the stresses, in the ground state's own method and magnetic order. The moduli are Hill's means for a dense polycrystal at 0 K. They say how a perfect crystal gives at first, and nothing of when it yields or breaks. Our DFT code, VASP or ABINIT gives the forces and stresses, and our own scripts fit the constants to them. Outside our DFT code they also relax the atoms, and they correct VASP's stress for its cutoff.", "caveats": ["The ground state's runs didn't search the filling of the open d or f shell, so a state of lower energy, perhaps with a gap, may have been missed.", "Real crystals have extra Fe between the layers, as in Fe₁.₀₅Te. It is left out here."]}, "notes": ["Our DFT code strained the relaxed crystal, in PBEsol."], "caution": "Some of these results are doubtful; see the notes after them.", "structure": {"origin_choice": 2, "cell": {"a": 3.584, "c": 6.374}, "sites": [["Fe", "2a", 0.75, 0.25, 0], ["Te", "2c", 0.25, 0.25, 0.2837]], "relaxed_in": "PBEsol", "starting_structure": "a calculated one from the Materials Project"}, "values": {"bulk_modulus_in_GPa": 46, "shear_modulus_in_GPa": 25, "Young's_modulus_in_GPa": 64}, "notes_on_the_results": {"notes": ["Elastic constants in GPa (atoms relaxed under strains of about 2%, x along a and y in the plane of a and b): C₁₁ = 106, C₁₂ = 69.8, C₁₃ = 26.3, C₃₃ = 38.4, C₄₄ = 22.3, C₆₆ = 55.9.", "A polycrystal, by Hill's mean: bulk modulus 45.7 GPa, shear modulus 25.5 GPa, Young's modulus 64.5 GPa, Poisson's ratio 0.27. The crystal is so anisotropic that the mean is only a rough guide, since Reuss's and Voigt's bounds put the bulk modulus between 36.4 and 55.1 GPa."]}, "run_times": {"this_calculation": ["Our DFT code, PBEsol relaxation in a fixed cell for the elastic constants, 5 runs (4 atoms, 5,292 k-points, spin-polarised): from 41 s (2 steps) to 3.6 min (5 steps) on 16 vCPUs, summing to 9.0 min."]}}